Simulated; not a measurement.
{"formula": "Zr3Rh2PtAl3", "space_group": "P-62m", "property": "relaxed structure and formation energy", "method": {"name": "r²SCAN", "program": "dft", "known_error": "On alloys and other crystals with few anions or none in our tests, it missed measured formation enthalpies by 0.05 eV per atom and volumes by 1.5% on average. Its competing phases and elements may have used any of our builds. Put on one zero, their energies agreed within 0.13 meV per atom in nine of ten, but about one magnetic run in fifty ended in another state."}, "notes": ["A learned potential took the relaxation's first steps, and DFT finished it. No distortion of lower symmetry was looked for, except any that an order of spins or orbitals brings, so the crystal may be unstable against one.", "The values with spin–orbit coupling rest on a further run, with no atom moved. All the others leave it out.", "The hull is built from a list of measured and predicted phases of these elements, in the same method. Most of those were relaxed by a learned potential and then loosely by DFT, which in a few left the potential's cell as it was.", "In our tests the cohesive energies of 22 transition metals missed by 0.4 eV per atom on average, and a compound carries its elements' errors in proportion.", "The states at the Fermi level are averaged over about 0.1 eV.", "The formation energy is relative to ω-Zr (lower in r²SCAN than its usual form), fcc Rh, fcc Pt and fcc Al.", "Our list of phases has no other structure of this formula, so none was compared."], "structure": {"cell": {"a": 7.128, "c": 3.553}, "sites": [["Zr", "3f", 0.4077, 0, 0], ["Rh", "2d", "1/3", "2/3", 0.5], ["Pt", "1a", 0, 0, 0], ["Al", "3g", 0.7418, 0, 0.5]], "relaxed_in": "r²SCAN", "before_relaxation": {"source": "a calculated one from the Open Quantum Materials Database", "space_group": "P-62m", "cell": {"a": 7.183, "c": 3.547}, "sites": [["Zr", "3f", 0.4045, 0, 0], ["Rh", "2d", "1/3", "2/3", 0.5], ["Pt", "1a", 0, 0, 0], ["Al", "3g", 0.7389, 0, 0.5]]}}, "values": {"formation_energy_eV_per_atom": -0.988, "energy_above_hull_meV_per_atom": 7, "cohesive_energy_eV_per_atom": 5.92, "band_gap_eV": 0.0, "states_at_fermi_level_per_eV_per_atom": 0.47, "unenhanced_sommerfeld_coefficient_mJ_per_K2_per_mol_of_atoms": 1.1, "density_g_per_cm3": 8.02, "volume_Å3_per_atom": 17.37, "magnetic_order": "none", "formation_energy_with_spin_orbit_eV_per_atom": -0.985, "band_gap_with_spin_orbit_eV": 0.0, "states_at_fermi_level_with_spin_orbit_per_eV_per_atom": 0.48, "dimensions_of_bonding": 3, "is_polar": false, "nearest_neighbours_Å": {"Pt–Al": 2.56, "Rh–Al": 2.68, "Zr–Rh": 2.8}, "neighbours": {"Zr": "4 Rh at 2.80 Å, 1 Pt at 2.91 Å, 6 Al (2 at 2.97 and 4 at 3.10 Å) and 2 Zr at 3.55 Å", "Rh": "3 Al at 2.68 Å and 6 Zr at 2.80 Å", "Pt": "6 Al at 2.56 Å and 3 Zr at 2.91 Å", "Al": "2 Pt at 2.56 Å, 2 Rh at 2.68 Å and 6 Zr (2 at 2.97 and 4 at 3.10 Å)"}, "shortest_distances_of_other_pairs_Å": {"Al–Al": 3.19, "Rh–Rh": 3.55, "Pt–Pt": 3.55}, "lowest_mixture_of_other_formulas": [{"formula": "ZrRhAl", "space_group": "P-62m", "share_of_atoms": 0.5, "formation_energy_eV_per_atom": -0.918, "structure_is_by_analogy": true}, {"formula": "Zr3RhPt2Al3", "space_group": "P-62m", "share_of_atoms": 0.5, "formation_energy_eV_per_atom": -1.071, "structure_is_from": "OQMD"}], "energy_above_that_mixture_meV_per_atom": 7}, "notes_on_the_results": {"notes": ["No lower state came from starting with parallel or opposed spins."]}, "run_times": {"relaxation_and_ground_state": ["The learned potential PET-MAD, first guess at the structure, which DFT may not use (9 atoms): 14 s on 4 vCPUs (AMD EPYC).", "r²SCAN single point, 10 runs: from 10 s (9 atoms, 250 k-points, light settings) to 26 s (18 atoms, 5×5×5 k-mesh, spin-polarised, light settings) on 4 vCPUs (AMD EPYC), summing to 2.8 min.", "r²SCAN single point, 2 runs (18 atoms, 180 k-points, spin-polarised, light settings): 19 to 26 s each on 16 vCPUs (AMD EPYC).", "r²SCAN relaxation (9 atoms, 297 k-points, 4 steps): 20 s on 4 vCPUs (AMD EPYC).", "r²SCAN relaxation (9 atoms, 686 k-points, 5 steps): 12 s on 16 vCPUs (AMD EPYC).", "r²SCAN single point with band energies (9 atoms, 396 k-points, bands at 140 k-points): 10 s on 16 vCPUs (AMD EPYC).", "r²SCAN single point with density of states (9 atoms, 128 k-points, 1,024-point k-mesh for the density of states): 18 s on 4 vCPUs (AMD EPYC).", "r²SCAN+SOC single point with density of states (9 atoms, 128 k-points, 1,024-point k-mesh for the density of states): 16 s on 16 vCPUs (AMD EPYC).", "Together these used 37 vCPU-minutes."]}}